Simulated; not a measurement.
{"formula": "CuRhSe4", "space_group": "C2/m", "property": "orbital make-up of the electronic states", "method": {"name": "r²SCAN, with Löwdin's projections of the states", "program": "our DFT code", "known_error": "In our tests on 61 crystals, our DFT code and VASP agreed within 0.05 eV on a centre and 1 point on a share nine times in ten, but another choice of orbitals often changes a share by 10 to 60% of itself, and typically moves a centre by 0.1 eV, or by 0.3 for an early metal's d and 0.7 for a metal's p."}, "notes": ["Our DFT code projects the states on free atoms' orbitals, made orthogonal by Löwdin's method, and our own script averages over energy, so counts and shares are approximate.", "A shell's centre is the mean energy of the middle 80% of its filled states, over all its element's atoms, and its marks are the means around their 10% and 90% points. Its count includes its share of the bonds, so a formally empty shell has one too.", "Energies are from the Fermi level, and states are counted down to −12 eV, or −17 for Se 4p. A shell may have gaps between its marks, so its centre is a mean and needn't be a level. Weight in a distant band can pull a mark far out, and the centre too.", "Densities of states are of both spins, and are converged to about 5%, except beside narrow peaks and in dips. Those at the Fermi level are averaged over about 0.1 eV, so beside a steep edge they take in its tail.", "The rest of the states lies in shells that aren't named, such as most elements' outer s, or in no orbital, as between the atoms. Most metals' empty p shells aren't projected on, so their neighbours' counts and shares take in part of that weight.", "These states are calculated without spin–orbit coupling, which would split Se 4p.", "The remaining notes are on the crystal's structure and ground state.", "r²SCAN puts Cu's and Ag's filled d levels too high, so such a compound's gap is typically 0.6 to 1.1 eV too narrow, and can close."], "caution": "The crystal's structure or ground state is in some doubt; see the notes after the results.", "values": {"filled_shells": {"Cu 3d": {"electrons_per_atom": 9.6, "centre_eV": -2.99, "lower_mark_eV": -4.4, "upper_mark_eV": -2.0}, "Rh 4d": {"electrons_per_atom": 7.9, "centre_eV": -2.83, "lower_mark_eV": -5.2, "upper_mark_eV": -1.1}, "Se 4p": {"electrons_per_atom": 4.3, "centre_eV": -3.69, "lower_mark_eV": -6.2, "upper_mark_eV": -1.0}}, "states_at_the_fermi_level_per_eV_per_atom": 0.26, "mean_states_per_eV_per_atom_in_ranges_from_the_fermi_level": {"−1.5 to 0 eV": 0.62, "−0.3 to 0 eV": 0.25, "0 to 0.3 eV": 0.27, "0 to 1.5 eV": 0.44}, "shares_at_the_fermi_level_percent": {"Se 4p": 70, "Rh 4d": 16, "Cu 3d": 6, "the rest": 9}, "states_at_the_fermi_level_per_eV_per_atom_of_its_element": {"Cu 3d": 0.092, "Rh 4d": 0.25, "Se 4p": 0.27}}, "structure": {"cell": {"a": 11.587, "b": 3.704, "c": 6.598, "beta": 123.6}, "sites": [["Cu", "2a", 0, 0, 0], ["Rh", "2d", 0, 0.5, 0.5], ["Se", "4i", 0.1154, 0, 0.4221], ["Se", "4i", 0.3471, 0, 0.057]], "relaxed_in": "r²SCAN", "starting_structure": "a calculated one from the Alexandria database"}, "ground_state": {"method": "r²SCAN", "program": "our DFT code", "energy_above_hull_meV_per_atom": 90, "magnetic_order": "none"}, "notes_on_the_results": {"notes": ["Within 1.5 eV of the Fermi level the density of states, per eV and atom and averaged over about 0.1 eV, is highest (1.10) at −1.15 eV. Within 1.5 eV of the Fermi level it is lowest (0.24) at −0.25 eV.", "The remaining notes are on the crystal's structure and ground state.", "Another structure of this formula, one from Alexandria in space group P2/m, lies 83 meV per atom below the crystal."]}, "run_times": {"this_property": ["Our DFT code, r²SCAN single point with density of states (6 atoms, 11×11×11 k-mesh, 20×20×20 k-mesh for the density of states): 93 s on 16 vCPUs (Intel Xeon)."]}}